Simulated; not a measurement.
{"formula": "Ba3NiSb2O9", "space_group": "P6_3/mmc", "property": "electronic permittivity and Born charges", "method": {"name": "HSE06 perturbation theory, with the ions held, on the structure from r²SCAN+U (U = 2.4 eV on Ni), in its magnetic order and averaged over that order's domains", "program": "dft", "known_error": "In our tests of HSE06 on 15 magnetic insulators, beside four in which it gave no value or didn't finish, the electronic permittivity was typically 6% from the measured one, and no crystal's mean error was much over 10%, except in two compounds of Eu, whose values were 20 and 51% too high."}, "notes": ["The indices and the reflectance, at normal incidence, hold well below the gap and above the vibrations, and the polarisability is by Clausius and Mossotti's relation. A single permittivity is a mean over directions, and the single index and the reflectance follow from the mean electronic permittivity. The principal indices are listed lowest first, and the birefringence is their spread.", "Tensors have x along a and y in the plane of a and b, and a Born tensor is that of the atom at its site's listed position, with a row for each direction of the field. An element's sites are numbered in the structure's order.", "The structure's stability wasn't tested in HSE06.", "The values leave out spin–orbit coupling.", "The remaining notes are on the crystal's structure and ground state.", "In our tests on oxides of divalent Mn or Ni, the gap in r²SCAN with a U was mostly too narrow, by up to 1.8 eV.", "r²SCAN+U can choose the wrong magnetic order, or give one to a crystal that really has none."], "caution": "Some of these results are doubtful; see the notes after them.", "structure": {"cell": {"a": 5.85, "c": 14.449}, "sites": [["Ba", "2b", 0, 0, 0.25], ["Ba", "4f", "1/3", "2/3", 0.0876], ["Ni", "2a", 0, 0, 0], ["Sb", "4f", "1/3", "2/3", 0.6513], ["O", "6h", 0.5183, 0.0366, 0.25], ["O", "12k", 0.1689, 0.3378, 0.5838]], "relaxed_in": "r²SCAN+U (U = 2.4 eV on Ni)", "starting_structure": "a calculated one from the Materials Project"}, "values": {"electronic_permittivity": 3.83, "refractive_index": 1.96, "principal_refractive_indices": [1.946, 1.946, 1.977], "birefringence": 0.032, "reflectance_below_the_gap": 0.105, "electronic_polarisability_Å3_per_formula_unit": 24.8, "electronic_permittivity_tensor": [[3.79, 0, 0], [0, 3.79, 0], [0, 0, 3.91]], "born_charges_e": [{"site": "Ba1", "mean": 2.74, "tensor": [[2.81, 0, 0], [0, 2.81, 0], [0, 0, 2.61]]}, {"site": "Ba2", "mean": 2.82, "tensor": [[2.87, 0, 0], [0, 2.87, 0], [0, 0, 2.72]]}, {"site": "Ni", "mean": 2.59, "tensor": [[2.62, 0, 0], [0, 2.62, 0], [0, 0, 2.54]]}, {"site": "Sb", "mean": 4.28, "tensor": [[3.96, 0, 0], [0, 3.96, 0], [0, 0, 4.92]]}, {"site": "O1", "mean": -2.14, "tensor": [[-1.78, 0, 0], [0, -2.09, 0], [0, 0, -2.54]]}, {"site": "O2", "mean": -2.19, "tensor": [[-1.82, 0, 0], [0, -2.61, -0.48], [0, -0.5, -2.14]]}]}, "ground_state": {"method": "r²SCAN+U", "program": "dft", "energy_above_hull_meV_per_atom": 0, "magnetic_order": "antiferromagnetic"}, "notes_on_the_results": {"notes": ["The field's k-mesh was a little too coarse. So HSE06's response is corrected by half of the change that PBEsol+U shows from that mesh to a converged one, since HSE06's electronic permittivity changed by about that share in our tests. Uncorrected, the mean electronic permittivity is 3.80.", "The remaining notes are on the crystal's structure and ground state.", "A non-collinear magnetic order, of which none was calculated, is likely to be lower."]}, "run_times": {"this_property": ["HSE06 single point (60 atoms, 4 k-points, spin-polarised): 50 s on 16 vCPUs (AMD EPYC).", "HSE06 DFPT permittivity and Born charges with their ground state (60 atoms, 4 k-points, spin-polarised): 61 min on 32 vCPUs (AMD EPYC).", "PBEsol+U single point, 2 runs (60 atoms, spin-polarised): 19 s (12 k-points) and 44 s (48 k-points) on 16 vCPUs (AMD EPYC).", "PBEsol+U single point with band energies, 2 runs (60 atoms, 48 k-points, spin-polarised): 63 s (bands at 14 k-points) and 99 s (bands at 39 k-points) on 16 vCPUs (AMD EPYC).", "PBEsol+U DFPT permittivity and Born charges with their ground state (60 atoms, 4 k-points, spin-polarised): 8.1 min on 16 vCPUs (AMD EPYC).", "PBEsol+U DFPT permittivity and Born charges with their ground state (60 atoms, 24 k-points, 64-point k-mesh for the field's response in a reduced basis, spin-polarised): 18 min on 32 vCPUs (AMD EPYC).", "Together these used 45 vCPU-hours."]}}